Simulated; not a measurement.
{"formula": "Ce2MnN3", "space_group": "Immm", "property": "phonon spectrum", "method": {"name": "harmonic phonons by finite displacements in r²SCAN", "program": "The DFT code for the forces and phonopy 4.13 for the interpolation, with our own scripts for the force constants and sums", "known_error": "In our tests on crystals that r²SCAN makes magnetic metals, the highest optical frequency at Γ, without any longitudinal shift, was typically 4% from the measured one and at worst 19% (12 crystals), but it gave a stable ferromagnet (hcp Co) a large imaginary mode in two programs."}, "notes": ["The force constants are from frozen waves at 6 distinct wavevectors, on a superlattice that is at least 6 Å across. One 10.5 Å across wasn't run, since it might have passed our limits on one calculation's memory, time or number of runs.", "Its magnetic state has less symmetry than its space group, as has any distortion that comes with it, which can split modes, and where it makes two kinds of one named point, the softer is listed.", "The electrons are smeared by 0.15 eV, which weakens any anomaly that comes from the Fermi surface.", "On a superlattice under 10 Å across the displacements may be off by 5% or more, since it has few of the long waves on which they rest.", "The sums over the modes are given whether or not the crystal survives to each temperature, and leave out anharmonicity, thermal expansion, the electrons' part and the spins' part.", "The k-points can move a metal's low modes far: in our tests a denser mesh raised one by half in one metal, and made a large imaginary one real in another.", "An instability that the Fermi surface causes between the calculated wavevectors could be missed, as could a weak one to a uniform strain.", "The Debye temperature is that of a Debye spectrum with the same mean frequency, and can lie far from the usual one, which rests on the sound waves.", "The dispersion's lines are in the reciprocal axes of the conventional cell, and run from Γ up to the wave that doubles the primitive cell. A point with * is interpolated, which is least sure for the lowest branches, and can make a real mode imaginary. On a superlattice under 10 Å across, a low mode with * can be off by half or more, as one was in our test of HfVGe. The moments make some equivalent directions unlike. Each line is only one of those, and its indices don't say which.", "Wavevectors q are in the reciprocal axes of the conventional cell.", "The remaining notes are on the crystal's structure and ground state.", "r²SCAN leaves the 4f electron of trivalent Ce at the Fermi level, which can make an insulator a metal. A partly filled 4f shell has several states in r²SCAN, and a calculation can end in one that is up to 0.1 eV per atom above the lowest.", "r²SCAN can give a metal moments that are too large, or that the real one lacks, and can choose the wrong order."], "structure": {"cell": {"a": 3.492, "b": 3.786, "c": 12.468}, "sites": [["Ce", "4i", 0, 0, 0.353], ["Mn", "2a", 0, 0, 0], ["N", "2d", 0.5, 0, 0.5], ["N", "4i", 0, 0, 0.1628]], "relaxed_in": "r²SCAN", "starting_structure": "a measured one from the Crystallography Open Database"}, "values": {"has_imaginary_modes": false, "highest_frequency_cm-1": 793, "optical_frequencies_at_gamma_cm-1": [125, 138, 195, 201, 206, 243, 266, 266, 354, 374, 380, 383, 475, 524, 679], "frequencies_at_zone_boundary_cm-1": {"q = (0, 0, 1)": [88, 88, 95, 103, 152, 153, 188, 200, 236, 257, 286, 349, 380, 383, 411, 479, 497, 680], "q = (0, 1/2, 1/2)": [100, 108, 122, 127, 170, 192, 211, 250, 273, 298, 323, 325, 329, 422, 439, 479, 483, 793], "q = (1/2, 0, 1/2)": [112, 114, 122, 135, 159, 199, 204, 215, 252, 317, 318, 358, 389, 389, 411, 477, 504, 681], "q = (1/2, 1/2, 0)": [122, 141, 143, 166, 176, 176, 195, 255, 266, 299, 309, 310, 331, 407, 424, 466, 483, 793]}, "dispersion_cm-1": {"(ζ, 0, 0)": {"ζ = 0": [0, 0, 0, 125, 138, 195, 201, 206, 243, 266, 266, 354, 374, 380, 383, 475, 524, 679], "ζ = 1/4*": [72, 80, 127, 130, 148, 164, 206, 221, 248, 290, 294, 372, 373, 377, 393, 476, 517, 680], "ζ = 1/2*": [112, 113, 124, 131, 167, 187, 204, 223, 251, 317, 318, 362, 385, 389, 411, 476, 506, 681], "ζ = 3/4*": [100, 112, 113, 117, 177, 179, 195, 199, 234, 289, 305, 368, 369, 395, 404, 478, 499, 680], "ζ = 1": [88, 88, 95, 103, 152, 153, 188, 200, 236, 257, 286, 349, 380, 383, 411, 479, 497, 680]}, "(0, ζ, 0)": {"ζ = 0": [0, 0, 0, 125, 138, 195, 201, 206, 243, 266, 266, 354, 374, 380, 383, 475, 524, 679], "ζ = 1/4*": [65, 83, 120, 122, 141, 181, 203, 251, 284, 284, 285, 309, 363, 398, 408, 481, 506, 735], "ζ = 1/2*": [100, 108, 115, 138, 164, 193, 210, 253, 273, 300, 317, 325, 330, 420, 429, 480, 493, 793], "ζ = 3/4*": [90, 96, 101, 119, 175, 179, 195, 242, 276, 278, 300, 302, 358, 404, 437, 479, 487, 735], "ζ = 1": [88, 88, 95, 103, 152, 153, 188, 200, 236, 257, 286, 349, 380, 383, 411, 479, 497, 680]}, "(0, 0, ζ)": {"ζ = 0": [0, 0, 0, 125, 138, 195, 201, 206, 243, 266, 266, 354, 374, 380, 383, 475, 524, 679], "ζ = 1/4*": [23, 27, 44, 123, 136, 194, 198, 205, 242, 261, 274, 353, 376, 382, 383, 475, 521, 679], "ζ = 1/2*": [46, 53, 85, 116, 129, 190, 192, 203, 240, 258, 280, 351, 380, 381, 393, 476, 513, 679], "ζ = 3/4*": [68, 77, 104, 117, 122, 175, 189, 201, 237, 257, 285, 350, 380, 382, 406, 478, 503, 680], "ζ = 1": [88, 88, 95, 103, 152, 153, 188, 200, 236, 257, 286, 349, 380, 383, 411, 479, 497, 680]}}, "density_of_states": {"bin_width_cm-1": 40, "percent_of_modes": [0, 1, 9, 14, 11, 6, 9, 14, 6, 5, 9, 5, 6, 0, 0, 0, 0, 2, 1, 2]}, "mean_frequency_cm-1": 296, "mean_frequency_by_element_cm-1": {"Ce": 148, "Mn": 267, "N": 405}, "debye_temperature_of_the_mean_frequency_K": 568, "widest_gap_cm-1": 155, "branch_groups": [{"branches": 15, "range_cm-1": [0, 439], "kinetic_energy_percent": {"N": 41, "Ce": 40, "Mn": 19}}, {"branches": 2, "range_cm-1": [466, 524], "kinetic_energy_percent": {"N": 99}}, {"branches": 1, "range_cm-1": [679, 793], "kinetic_energy_percent": {"N": 93}}], "zero_point_energy_meV_per_atom": 55.1, "vibrational_free_energy_meV_per_atom": {"50 K": 55, "100 K": 53, "200 K": 43, "298 K": 24, "600 K": -72, "1000 K": -257}, "vibrational_entropy_J_per_K_mol_atoms": {"50 K": 1.2, "100 K": 5.3, "200 K": 14.6, "298 K": 22.3, "600 K": 37.9, "1000 K": 50.3}, "isochoric_heat_capacity_J_per_K_mol_atoms": {"50 K": 3.2, "100 K": 9.4, "200 K": 17.3, "298 K": 20.6, "600 K": 23.7, "1000 K": 24.5}, "isochoric_specific_heat_at_298_K_J_per_g_K": 0.328, "mean_on_site_force_constant_N_per_m": {"Ce": 199, "Mn": 268, "N": 152}, "rms_displacement_along_one_axis_at_298_K_Å": {"Ce": 0.058, "Mn": 0.059, "N": 0.076}, "rms_displacement_along_one_axis_at_0_K_Å": {"Ce": 0.03, "Mn": 0.037, "N": 0.058}, "rms_displacement_by_axis_at_298_K_Å": {"Ce": {"a": 0.058, "b": 0.061, "c": 0.055}, "Mn": {"a": 0.068, "b": 0.049, "c": 0.057}, "N": {"a": 0.088, "b": 0.07, "c": 0.069}}}, "ground_state": {"method": "r²SCAN", "program": "dft", "energy_above_hull_meV_per_atom": 0, "magnetic_order": "antiferromagnetic"}, "notes_on_the_results": {"notes": ["The zone's boundary is listed only where a wave doubles the cell. The softest mode there has 74% of its kinetic energy on Ce and 18% on Mn, and moves the atoms mostly along a. N moves furthest.", "The forces are those of its calculated antiferromagnetic order at 0 K."]}, "run_times": {"this_property": ["r²SCAN single point, 58 runs (spin-polarised): from 4.5 min (12 atoms, 512 k-points) to 30 min (24 atoms, 256 k-points) on 16 vCPUs (Intel Xeon), summing to 11 h.", "phonopy, phonon spectrum and thermal properties from given force constants (6 atoms): 2 s on 4 vCPUs (Intel Xeon).", "phonopy, phonon density of states from given force constants (6 atoms): 2 s on 4 vCPUs (Intel Xeon).", "phonopy, phonon dispersion from given force constants (6 atoms): 1 s on 4 vCPUs (Intel Xeon).", "Together these used 173 vCPU-hours."]}}